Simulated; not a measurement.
{"material": "AlN with Be on 25% of the cation sites and Ge on 25% of the cation sites, stress-free", "wanted": "its permittivity, stiffness and piezoelectric constants", "series": ["AlN with 12 Be on cation sites and 12 X on cation sites, in a cell of 48 formula units, stress-free: the element X changes", "AlN with n Be on cation sites and n Ge on cation sites, in a cell of 48 formula units, stress-free: the number n changes", "AlN with 12 X on cation sites and 12 Ge on cation sites, in a cell of 48 formula units, stress-free: the element X changes"], "method": "Plane-wave PAW DFT in our DFT code, at 0 K, in a neutral periodic cell of 48 formula units, Al24Be12Ge12N48, with a smooth cutoff centred at 570 eV (510 in HSE06). Structures were searched with the learned potential PET-MAD, and relaxed on the forces of r²SCAN+rVV10. The cations are in one fixed quasi-random arrangement. The cell's a and c are relaxed, and it keeps its hexagonal shape. Values in r²SCAN, PBEsol, LDA and HSE06 are each relaxed again in that functional, on its own lattice. Gaps are between the last filled and the first empty level on four k-points that include Γ, after a search for lower electronic states. Optical permittivities and Born charges are by perturbation theory, on k-points that our DFT code refines. The ions' harmonic response, the stiffness and the Berry phases are by finite differences on the k-point (¼, ¼, ¼), and in HSE06 on those four points.", "definitions": "Permittivities are relative and at fixed strain, stiffnesses are at fixed field, and piezoelectric constants are the proper ones. All are those of one domain, with no part from moving walls, hopping defects or a change of phase. Axis 3 is c, from a cation to the anion that it bonds along c, and the tensors are averaged about it. d33f = e33/C33 and e31f = e31 − e33·C13/C33 are a clamped film's, kt² = e33²/(e33² + ε₀·ε33·C33), and the sound speed is the longitudinal one at open circuit. The effective polar frequency is that at which one vibration with all the Born charges' strength would give the ions' part of the permittivity. The shifts are means along axis 3, for a field or a strain along it, and linearity is tested only there. Coordinations are Hoppe's effective ones.", "known_errors": ["Mean errors of r²SCAN+rVV10 against measurements at room temperature, with marks that were set beforehand: undoped wurtzites' stiffness, 5% on 15 values (mark 10%); undoped wurtzites' piezoelectric constants, 17% on 6 values (mark 20%); undoped wurtzites' static permittivity, 8% on 5 values (mark 15%); AlScN's stiffness, 5% on 14 values (mark 10%) and 8% on 6 changes with doping (mark 50%); AlScN's piezoelectric constants e, 10% on 11 values (mark 20%) and 22% on 2 changes with doping (mark 50%); AlScN's piezoelectric constants d, 13% on 7 values (mark 30%); d33 in wurtzite alloys other than AlScN, 57% on 4 values (mark 30%), which misses; their gain in d33, 37% on 6 changes with doping (mark 50%); AlN alloys' coupling, 36% on 7 values (mark 30%) and 65% on 2 changes with doping (mark 50%), which misses; AlN alloys' sound speed, 6% on 5 values (mark 7%) and 20% on 3 changes with doping (mark 50%); AlN alloys' static permittivity, 19% on 8 values (mark 20%); wurtzites' optical permittivity, 12% on 11 values (mark 10%) and 37% on 5 changes with doping (mark 50%), which misses.", "For AlN and its alloys alone, the sizes were off by these amounts: static permittivity −35 to +15% (9 values); constants e −13 to +24% (14 values); constants d −22 to +28% (9 values); coupling −4 to +94% (7 values); stiffness −16 to +14% (19 values); optical permittivity −6 to −3% (3 values).", "Most alloys' measured values are films' or resonators', and laboratories differ by up to about half, so that error may not all be the method's. Strained films, GaN's piezoelectric constants and hosts other than AlN, GaN and ZnO weren't checked against measurements.", "Against denser k-meshes, in three alloys, the semilocal permittivities, stiffnesses and e33 moved by 0.2% at most, and the shears' e by under 2%.", "In 8 polar cells VASP, along our DFT code's patterns of shifts, differed on average by 12.6% in the ions' part of ε33, 1.2% in e33 and 0.3% in C33.", "In 12 nitride alloys, the standard deviation between two or three quasi-random arrangements was 0 to 8% in e33, 1 to 12% in d33f and 0 to 5% in ε33."], "phases": {"wurtzite": {"static_permittivity_33": {"r²SCAN+rVV10": 10.26, "r²SCAN": 10.31, "PBEsol": 10.91, "LDA": 10.57, "HSE06": 10.15}, "static_permittivity_11": {"r²SCAN+rVV10": 9.15, "r²SCAN": 9.21, "PBEsol": 9.63, "LDA": 9.36, "HSE06": 9.06}, "optical_permittivity_33": {"r²SCAN+rVV10": 4.81, "r²SCAN": 4.79, "PBEsol": 5.25, "LDA": 5.14, "HSE06": 4.66}, "optical_permittivity_11": {"r²SCAN+rVV10": 4.64, "r²SCAN": 4.62, "PBEsol": 5.04, "LDA": 4.94, "HSE06": 4.51}, "e33_C_per_m2": {"r²SCAN+rVV10": 0.96, "r²SCAN": 0.89, "PBEsol": 1.05, "LDA": 1.13, "HSE06": 0.99}, "e31_C_per_m2": {"r²SCAN+rVV10": -0.35, "r²SCAN": -0.31, "PBEsol": -0.41, "LDA": -0.45, "HSE06": -0.34}, "e15_C_per_m2": {"r²SCAN+rVV10": -0.19, "r²SCAN": -0.16, "PBEsol": -0.24, "LDA": -0.27, "HSE06": -0.19}, "d33_pm_per_V": {"r²SCAN+rVV10": 2.9, "r²SCAN": 2.7, "PBEsol": 3.5, "LDA": 3.6, "HSE06": 3.1}, "d31_pm_per_V": {"r²SCAN+rVV10": -1.2, "r²SCAN": -1.1, "PBEsol": -1.5, "LDA": -1.6, "HSE06": -1.2}, "d15_pm_per_V": {"r²SCAN+rVV10": -1.6, "r²SCAN": -1.3, "PBEsol": -2.2, "LDA": -2.4, "HSE06": -1.6}, "d33f_pm_per_V": {"r²SCAN+rVV10": 2.36, "r²SCAN": 2.23, "PBEsol": 2.78, "LDA": 2.84, "HSE06": 2.46}, "e31f_C_per_m2": {"r²SCAN+rVV10": -0.57, "r²SCAN": -0.51, "PBEsol": -0.67, "LDA": -0.73, "HSE06": -0.58}, "thickness_coupling_kt2_percent": {"r²SCAN+rVV10": 2.4, "r²SCAN": 2.1, "PBEsol": 2.9, "LDA": 3.3, "HSE06": 2.6}, "C33_GPa": {"r²SCAN+rVV10": 404, "r²SCAN": 401, "PBEsol": 377, "LDA": 397, "HSE06": 402}, "C11_GPa": {"r²SCAN+rVV10": 392, "r²SCAN": 388, "PBEsol": 367, "LDA": 386, "HSE06": 391}, "C12_GPa": {"r²SCAN+rVV10": 123, "r²SCAN": 119, "PBEsol": 119, "LDA": 127, "HSE06": 122}, "C13_GPa": {"r²SCAN+rVV10": 94, "r²SCAN": 92, "PBEsol": 93, "LDA": 99, "HSE06": 96}, "C44_GPa": {"r²SCAN+rVV10": 118, "r²SCAN": 118, "PBEsol": 108, "LDA": 113, "HSE06": 119}, "sound_speed_along_c_km_per_s": {"r²SCAN+rVV10": 10.13, "r²SCAN": 10.1, "PBEsol": 9.84, "LDA": 10.0, "HSE06": 10.1}, "gap_eV": {"r²SCAN+rVV10": 3.21, "r²SCAN": 3.21, "PBEsol": 2.61, "LDA": 2.8, "HSE06": 4.14}, "lattice_constants_A": {"r²SCAN+rVV10": [3.043, 4.917], "r²SCAN": [3.048, 4.924], "PBEsol": [3.049, 4.925], "LDA": [3.024, 4.886], "HSE06": [3.043, 4.909]}, "what_explains_them_in_r²SCAN+rVV10": {"c_over_a": 1.616, "mean_u": 0.3784, "least_and_most_buckling_of_a_column_A": [0.56, 0.73], "volume_per_cation_site_A3": 19.72, "density_g_per_cm3": 4.034, "by_element": {"Al": {"coordination": 3.9, "bond_A": 1.876, "bader_charge_e": 2.5, "born_charge_11_33_e": [2.58, 2.71], "shift_against_N_pm_per_MV_per_cm": 0.22, "shift_against_N_pm_per_percent_of_strain": 0.93}, "Be": {"coordination": 3.8, "bond_A": 1.794, "bader_charge_e": 1.73, "born_charge_11_33_e": [1.8, 1.86], "shift_against_N_pm_per_MV_per_cm": 0.24, "shift_against_N_pm_per_percent_of_strain": 0.0}, "Ge": {"coordination": 3.9, "bond_A": 1.861, "bader_charge_e": 2.07, "born_charge_11_33_e": [3.02, 3.26], "shift_against_N_pm_per_MV_per_cm": 0.23, "shift_against_N_pm_per_percent_of_strain": 0.77}, "N": {"coordination": 3.9, "bond_A": 1.854, "bader_charge_e": -2.2, "born_charge_11_33_e": [-2.49, -2.64]}}, "largest_shear_stress_that_the_held_shape_leaves_GPa": 0.4, "effective_polar_frequency_11_33_per_cm": [619, 594], "ions'_part_of_the_permittivity_33": {"linear": 5.45, "between fields of ±1 MV/cm": 5.45}, "with_the_ions_clamped": {"e33_C_per_m2": -0.59, "C33_GPa": 504}, "ions'_part_of_e33_C_per_m2": {"linear": 1.55, "between strains of ±0.5%": 1.55}}}}, "changes": {"from": "AlN, stress-free", "the wurtzite phase's static permittivity along c": {"r²SCAN+rVV10": 1.11, "r²SCAN": 1.14, "PBEsol": 1.12, "LDA": 1.04, "HSE06": 1.0, "methods_agree_on_the_sign": "yes"}, "the wurtzite phase's e33, in C/m²": {"r²SCAN+rVV10": -0.55, "r²SCAN": -0.57, "PBEsol": -0.54, "LDA": -0.51, "HSE06": -0.54, "methods_agree_on_the_sign": "yes"}, "the wurtzite phase's d33 with its plane clamped, in pm/V": {"r²SCAN+rVV10": -1.56, "r²SCAN": -1.58, "PBEsol": -1.7, "LDA": -1.59, "HSE06": -1.56, "methods_agree_on_the_sign": "yes"}, "the wurtzite phase's thickness coupling kt², in %": {"r²SCAN+rVV10": -4.4, "r²SCAN": -4.3, "PBEsol": -4.7, "LDA": -4.6, "HSE06": -4.5, "methods_agree_on_the_sign": "yes"}, "the wurtzite phase's C33, in GPa": {"r²SCAN+rVV10": 20, "r²SCAN": 17, "PBEsol": 23, "LDA": 26, "HSE06": 21, "methods_agree_on_the_sign": "yes"}}, "r²SCAN+rVV10_structure_of_the_wurtzite_phase": {"cell_A": [[9.13, 0.0, 0.0], [0.0, 10.543, 0.0], [0.0, 0.0, 9.834]], "fractional_positions": {"Al": "0.0068 0.9994 0.0055; 0.1689 0.2473 0.0058; 0.0068 0.0014 0.4943; 0.1709 0.2435 0.4981; 0.0109 0.1634 0.7482; 0.1775 0.4135 0.7515; 0.0016 0.6714 0.2470; 0.0072 0.4993 0.5024; 0.0064 0.6690 0.7499; 0.3180 0.1581 0.2488; 0.4888 0.4130 0.2451; 0.4898 0.2427 0.5113; 0.4875 0.9253 0.2450; 0.4825 0.9271 0.7529; 0.8355 0.2422 0.9971; 0.6653 0.9987 0.4994; 0.8392 0.2444 0.5007; 0.6601 0.1693 0.7506; 0.8344 0.4143 0.7483; 0.6603 0.4986 0.9904; 0.8405 0.9243 0.2448; 0.6627 0.4941 0.5096; 0.8365 0.7553 0.5010; 0.6637 0.6644 0.7522", "Be": "0.0161 0.1609 0.2547; 0.1705 0.4068 0.2501; 0.1695 0.9305 0.2494; 0.1781 0.9253 0.7503; 0.3300 0.0017 0.0019; 0.3242 0.0071 0.5106; 0.3292 0.1614 0.7469; 0.4952 0.4119 0.7536; 0.3335 0.4969 0.9968; 0.3337 0.6641 0.7493; 0.6639 0.9970 0.9999; 0.8290 0.7574 0.0003", "Ge": "0.0077 0.5002 0.0003; 0.1728 0.7589 0.9911; 0.1675 0.7644 0.5093; 0.4914 0.2446 0.9862; 0.4997 0.7563 0.9878; 0.3261 0.6595 0.2408; 0.3330 0.4938 0.5091; 0.4982 0.7588 0.5076; 0.6640 0.1631 0.2471; 0.8389 0.4118 0.2508; 0.6705 0.6681 0.2466; 0.8357 0.9196 0.7595", "N": "0.0089 0.0037 0.1947; 0.1593 0.2556 0.1951; 0.0016 0.1670 0.4337; 0.1709 0.4180 0.4339; 0.0029 0.9938 0.6890; 0.1732 0.2499 0.6882; 0.0021 0.1655 0.9381; 0.1731 0.4205 0.9425; 0.0024 0.4993 0.1925; 0.1688 0.7531 0.1856; 0.0043 0.6690 0.4393; 0.1753 0.9187 0.4325; 0.0031 0.5005 0.6915; 0.1764 0.7506 0.6938; 0.9977 0.6704 0.9439; 0.1731 0.9197 0.9314; 0.3230 0.9960 0.1802; 0.4972 0.2467 0.1853; 0.3346 0.1583 0.4373; 0.4979 0.4154 0.4367; 0.3233 0.0061 0.6838; 0.4946 0.2546 0.6972; 0.3293 0.1587 0.9362; 0.4915 0.4163 0.9391; 0.3254 0.4971 0.1838; 0.4987 0.7473 0.1879; 0.3342 0.6664 0.4365; 0.4971 0.9163 0.4372; 0.3417 0.5058 0.6928; 0.4950 0.7500 0.6928; 0.3354 0.6620 0.9362; 0.5005 0.9223 0.9445; 0.6648 0.9996 0.1853; 0.8324 0.2482 0.1902; 0.6645 0.1682 0.4377; 0.8342 0.4182 0.4394; 0.6658 0.9983 0.6900; 0.8349 0.2471 0.6902; 0.6650 0.1609 0.9424; 0.8367 0.4172 0.9430; 0.6667 0.4987 0.1898; 0.8316 0.7510 0.1852; 0.6644 0.6654 0.4394; 0.8331 0.9174 0.4372; 0.6644 0.4976 0.6956; 0.8329 0.7506 0.6906; 0.6702 0.6702 0.9437; 0.8294 0.9141 0.9476"}}, "run_times": ["one phase's search with PET-MAD, and its r²SCAN+rVV10 relaxations in our DFT code, 2 runs (96 atoms): 141 to 157 s each on 8 vCPUs (Intel Xeon).", "r²SCAN+rVV10 relaxations and responses to fields and strains, for 1 phase, in our DFT code (96 atoms): 1,257 s on 16 vCPUs (Intel Xeon).", "the phases relaxed again in r²SCAN, in our DFT code, with steps from PET-MAD (96 atoms): 42 s on 8 vCPUs (Intel Xeon).", "r²SCAN relaxations and responses to fields and strains, for 1 phase, in our DFT code (96 atoms): 680 s on 16 vCPUs (Intel Xeon).", "the phases relaxed again in PBEsol, in our DFT code, with steps from PET-MAD (96 atoms): 26 s on 8 vCPUs (Intel Xeon).", "PBEsol relaxations and responses to fields and strains, for 1 phase, in our DFT code (96 atoms): 304 s on 16 vCPUs (AMD EPYC).", "the phases relaxed again in LDA, in our DFT code, with steps from PET-MAD (96 atoms): 86 s on 8 vCPUs (Intel Xeon).", "LDA relaxations and responses to fields and strains, for 1 phase, in our DFT code (96 atoms): 261 s on 16 vCPUs (AMD EPYC).", "HSE06 relaxations and responses to fields and strains, for 1 phase, in our DFT code (96 atoms): 3,295 s on 16 vCPUs (AMD EPYC)."]}